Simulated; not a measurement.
{"formula": "Ca2W3O8", "space_group": "Cm", "property": "Seebeck coefficient against doping and temperature", "of": {"carriers": "electrons"}, "method": {"name": "Boltzmann equation at a constant relaxation time, on r²SCAN+U's bands with spin–orbit coupling", "program": "The DFT code and BoltzTraP2 26.3.1", "known_error": "In our only tests with gaps over 1 eV in r²SCAN, on three oxides and TiCoSb, whose gaps reach 2.2 eV, it fell short of all 14 measured coefficients, typically by a third."}, "notes": ["BoltzTraP2 interpolated the bands from 337 k-points that symmetry leaves distinct, and misses further points near the edges by about 1 meV.", "Each mass is that of one parabolic band with as many electrons and the same conductivity or Seebeck coefficient.", "While one sign of carrier conducts, the coefficient depends on how the relaxation time changes with energy, and not on its length. The second set of values has scattering in proportion to the density of states, which in doped crystals missed measurements by more, nearly always falling short, and sometimes had the wrong sign.", "Doping only moves the Fermi level in the static crystal's bands, which is crude at 10²¹ per cm³. Phonon drag and polarons are left out, and whether the crystal can be so doped or so heated isn't calculated.", "The remaining notes are on the crystal's structure and ground state.", "A U works against bonds between atoms of Mo or W, and favours moments in their place. There are such bonds in this crystal, whose energy above the hull may therefore be much too high, unless the competing phases have them too.", "In our tests on oxides, the gap in r²SCAN with a U missed measured ones by 0.5 eV on average, and was about as often too wide as too narrow."], "caution": "Some of these results are doubtful; see the notes after them.", "values": {"net_doping_per_cm3": [1e+18, 1e+19, 1e+20, 1e+21], "seebeck_coefficient_microvolt_per_K": {"300 K": [-757, -559, -361, -166], "600 K": [-801, -603, -404, -203], "900 K": [-811, -615, -416, -213]}, "seebeck_coefficient_with_scattering_by_density_of_states_microvolt_per_K": {"300 K": [-744, -546, -350, -172], "600 K": [-813, -615, -417, -219], "900 K": [-824, -629, -430, -228]}, "seebeck_coefficient_by_axis_microvolt_per_K": {"best conducting": {"300 K": [-764, -566, -368, -172], "600 K": [-805, -606, -408, -206], "900 K": [-813, -617, -418, -214]}, "second": {"300 K": [-713, -515, -317, -120], "600 K": [-771, -572, -374, -183], "900 K": [-809, -612, -414, -217]}, "third": {"300 K": [-729, -531, -332, -136], "600 K": [-780, -582, -383, -178], "900 K": [-786, -594, -395, -192]}}, "conductivity_over_relaxation_time_1e18_per_ohm_m_s": {"300 K": [0.0058, 0.058, 0.58, 5.5], "600 K": [0.0051, 0.051, 0.5, 4.9], "900 K": [0.0044, 0.044, 0.44, 4.3]}, "conductivity_over_relaxation_time_by_axis_1e18_per_ohm_m_s": {"best conducting": {"300 K": [0.015, 0.15, 1.5, 14], "600 K": [0.013, 0.13, 1.3, 13], "900 K": [0.012, 0.12, 1.2, 11]}, "second": {"300 K": [0.0017, 0.017, 0.16, 1.3], "600 K": [0.001, 0.01, 0.1, 0.92], "900 K": [0.00085, 0.0084, 0.084, 0.79]}, "third": {"300 K": [0.0012, 0.012, 0.12, 1.0], "600 K": [0.00087, 0.0087, 0.086, 0.77], "900 K": [0.00069, 0.0069, 0.068, 0.62]}}, "undoped_seebeck_coefficient_microvolt_per_K": {"900 K": 140}, "undoped_seebeck_coefficient_with_scattering_by_density_of_states_microvolt_per_K": {"900 K": 250}, "undoped_seebeck_coefficient_by_axis_microvolt_per_K": {"best conducting": {"900 K": 120}, "second": {"900 K": 564}, "third": {"900 K": -545}}, "undoped_conductivity_over_relaxation_time_1e18_per_ohm_m_s": {"900 K": 0.00031}, "undoped_conductivity_over_relaxation_time_by_axis_1e18_per_ohm_m_s": {"best conducting": {"900 K": 0.00081}, "second": {"900 K": 9.2e-05}, "third": {"900 K": 3.4e-05}}, "undoped_carriers_of_each_sign_per_cm3": {"900 K": 3e+16}, "fermi_level_above_the_conduction_band_bottom_eV": {"300 K": [-0.17, -0.11, -0.05, 0.02], "600 K": [-0.39, -0.27, -0.15, -0.01], "900 K": [-0.61, -0.43, -0.25, -0.06]}, "conductivity_mass_in_electron_masses": {"300 K": [4.8, 4.8, 4.9, 5.1], "600 K": [5.6, 5.6, 5.6, 5.8], "900 K": [6.4, 6.4, 6.4, 6.6]}, "seebeck_mass_in_electron_masses": {"300 K": [7.7, 7.7, 7.7, 7.1], "600 K": [5.4, 5.4, 5.4, 4.9], "900 K": [4.0, 4.0, 3.9, 3.6]}, "highest_power_factor_over_relaxation_time_1e10_W_per_m_K2_s": {"300 K": 15, "600 K": 20, "900 K": 19}, "doping_at_that_power_factor_per_cm3": {"300 K": 9e+20, "600 K": 1e+21, "900 K": 1e+21}, "seebeck_coefficient_at_that_power_factor_microvolt_per_K": {"300 K": -175, "600 K": -203, "900 K": -213}, "gap_of_these_bands_eV": 1.73}, "structure": {"cell": {"a": 11.528, "b": 5.834, "c": 5.065, "beta": 105.64}, "sites": [["Ca", "2a", 0, 0, 0], ["Ca", "2a", 0.4416, 0, 0.3269], ["W", "2a", 0.714, 0, 0.0996], ["W", "4b", 0.2142, 0.2694, 0.6687], ["O", "2a", 0.1162, 0, 0.7185], ["O", "2a", 0.3082, 0, 0.5777], ["O", "2a", 0.5797, 0, 0.7378], ["O", "2a", 0.8195, 0, 0.5308], ["O", "4b", 0.117, 0.2771, 0.2647], ["O", "4b", 0.3333, 0.2698, 0.0352]], "relaxed_in": "r²SCAN+U (U = 3 eV on W)", "starting_structure": "a calculated one from the Open Quantum Materials Database"}, "ground_state": {"method": "r²SCAN+U", "program": "dft", "energy_above_hull_meV_per_atom": 170, "magnetic_order": "none"}, "notes_on_the_results": {"notes": ["The bands have a gap of 1.73 eV, against a gap of 1.77 eV without spin–orbit coupling.", "Within 0.3 eV of their bottom, the conduction bands have minima at a point near k = (0.08, 0.47, 0.28) (2 valleys, in one spin–orbit branch) and at the zone-boundary point k = (0.5, 0.5, −0.5) (one valley, in one spin–orbit branch, 0.03 eV higher). Here k is in the reciprocal axes of the conventional cell. Valleys with a barrier of under 15 meV between them count as one. Where the coupling parts the spins, a valley that is named for a point may lie beside it.", "The undoped values hang on the gap, and the coefficient above all on the assumption that electrons and holes have the same relaxation time. At 900 K they hold only for a perfect crystal, since a real one's defects can outnumber so few carriers. At 900 K the coefficient can be tens of μV/K off, since the sums count no state over 18 kT from the Fermi level. At 300 and 600 K the gap is too wide for the sums to give them.", "The values without an axis are for grains of all orientations side by side. In so low a symmetry the axes are the conductivity's principal ones, which are found anew at each doping and temperature. It can conduct under 5% as well along the third as it does at best, so the coefficient there is of little use.", "The highest power factor is sought among the dopings of 10¹⁷ to 10²¹ per cm³ that give the coefficient the carriers' own sign, and leave the Fermi level within 0.5 eV of the gap. At 600 and 900 K it is still rising at one of those limits.", "The remaining notes are on the crystal's structure and ground state.", "The lowest calculated mixture of competing phases rests on the fitted energy of W, with which that metal's compounds are usually off by 0.1 eV for each of its atoms, and seldom by over 0.3. Alloys and other metal-rich compounds of W are left out in r²SCAN+U, and one of them might lower the mixture."]}, "run_times": {"this_property": ["r²SCAN+U+SOC single point with band energies, 2 runs (13 atoms, 60 k-points): 29 s (bands at 78 k-points) and 1.7 min (bands at 299 k-points) on 16 vCPUs (Intel Xeon).", "BoltzTraP2, band interpolation and Boltzmann transport (13 atoms, 12 bands, 337 irreducible k-points): 8 s on 4 vCPUs (AMD EPYC).", "BoltzTraP2, band interpolation and search for valleys (13 atoms, 12 bands, 337 irreducible k-points): 3 s on 4 vCPUs (AMD EPYC).", "Together these used 35 vCPU-minutes."]}}